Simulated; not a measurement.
{"formula": "RuPS", "space_group": "P2_1/c", "property": "point defect", "of": {"defect": "S vacancy"}, "method": {"name": "DD-RSH-CAM supercell at one k-point, with the atoms held where r²SCAN left them after a search in PBEsol, and corrected for its size", "program": "VASP 6.6.1, with our DFT code for the band gap and the permittivities, and pydefect 0.10.1 for the correction", "known_error": "Seven anion vacancies' levels were 0.2 eV from measured ones on average."}, "notes": ["Charges from +2 to −2 were calculated, in a supercell of 72 atoms whose images lie 11.0 Å apart. There, at one mean-value k-point, away from Γ, VASP relaxed twelve defect structures with PBEsol, and then, with r²SCAN, the best at each charge that the defect held. A relaxation stops, often at its first step in the second functional, once it is predicted to gain under 4 meV more in the first or 8 meV in the second, and that gain is counted. One that runs out of steps may have up to 50 meV left. The size correction (after Kumagai and Oba) uses a static permittivity of 22 to 25 by axis."], "caution": "Some of these results are doubtful; see the notes after them.", "structure": {"cell": {"a": 5.747, "b": 5.772, "c": 5.812, "beta": 110.7}, "sites": [["Ru", "4e", 0.226, 0.0023, 0.2073], ["P", "4e", 0.3489, 0.1216, 0.6278], ["S", "4e", 0.1646, 0.6211, 0.309]], "relaxed_in": "r²SCAN", "starting_structure": "a calculated one from the Materials Project"}, "values": {"host_band_gap_eV": 1.04, "stable_charges": [2, 1, 0, -1, -2], "transition_levels": [{"charges": "+2/+1", "above_valence_band_eV": 0.13, "below_conduction_band_eV": 0.91}, {"charges": "+1/0", "above_valence_band_eV": 0.44, "below_conduction_band_eV": 0.61}, {"charges": "0/-1", "above_valence_band_eV": 0.71, "below_conduction_band_eV": 0.34}, {"charges": "-1/-2", "above_valence_band_eV": 0.75, "below_conduction_band_eV": 0.29}]}, "ground_state": {"method": "r²SCAN", "program": "our DFT code", "energy_above_hull_meV_per_atom": 92, "magnetic_order": "none"}, "notes_on_the_results": {"notes": ["VASP then ran DD-RSH-CAM on five of the defect's structures and on the perfect cell, with the atoms held. Those are the states that were stable in r²SCAN or might become so, and the hybrid hasn't tested any other charge. The valence-band top is the perfect cell's highest level, moved by r²SCAN's step from its k-point to the true top, and the gap of 1.0 eV is DD-RSH-CAM's by our DFT code. DD-RSH-CAM's share of exact exchange falls from 100% at short range to 6% at long range, which is the inverse of the crystal's electronic permittivity, and is half way between at 0.3 Å. Where a band edge is made of d levels whose shell isn't full, DD-RSH-CAM's gap can be far too wide: by 1 to 3 eV in the monoxides from MnO to NiO (Liu et al., 2020, J. Phys.: Condens. Matter 32, 015502). In our tests it is 0.7 eV too wide in TiO₂, whose shell is empty, and in LiCoO₂, whose cobalt has no moment, it is 6.5 eV where HSE06 gives 4.2.", "As the Fermi level rises through the gap, the defect's charge goes from +2 to +1, then 0, then −1, then −2. (+2/+1) lies 0.13 eV above the valence-band top and 0.91 eV below the conduction-band bottom. (+1/0) lies 0.44 eV above the valence-band top and 0.61 eV below the conduction-band bottom. (0/−1) lies 0.71 eV above the valence-band top and 0.34 eV below the conduction-band bottom. (−1/−2) lies 0.75 eV above the valence-band top and 0.29 eV below the conduction-band bottom.", "Counting from the valence-band top, the study from r²SCAN's energies, in HSE06's gap of 1.2 eV, has (+2/+1) at 0.42 eV; (+1/0) at 0.69 eV; (0/−1) at 0.95 eV; (−1/−2) at 0.99 eV. That puts (+2/+1) 0.82 eV, (+1/0) 0.54 eV, (0/−1) 0.29 eV and (−1/−2) 0.24 eV below HSE06's conduction-band bottom.", "At a charge of 0, its nearest P (at first 2.23 Å away) moves about 0.2 Å outwards, and its 3 nearest Ru (at first 2.33 Å away) move about 0.1 Å outwards. At a charge of −1, with one unpaired electron and 59% of the atoms' spin on one P and two Ru, its nearest P (at first 2.23 Å away) moves about 0.05 Å inwards, and its 3 nearest Ru (at first 2.33 Å away) move about 0.1 Å outwards. At a charge of +1, with one unpaired electron and 78% of the atoms' spin on three Ru, its nearest P (at first 2.23 Å away) moves about 0.2 Å outwards, and its 3 nearest Ru (at first 2.33 Å away) move about 0.15 Å outwards. At a charge of −2, its nearest P (at first 2.23 Å away) moves about 0.35 Å inwards, and its 3 nearest Ru (at first 2.33 Å away) move about 0.1 Å outwards. At a charge of +2, its nearest P (at first 2.23 Å away) moves about 0.25 Å outwards, and its 3 nearest Ru (at first 2.33 Å away) move by 0.1 to 0.3 Å outwards.", "That near the valence-band top, and at so high a charge, (+2/+1) may not lie in the gap at all, given the error of the correction for the cell's size. That near the conduction-band bottom, and at so high a charge, (−1/−2) may not lie in the gap at all, given the error of the correction for the cell's size.", "In r²SCAN another spin lay about as low at a charge of 0. The hybrid wasn't run with that spin, so such a charge may be more stable than it seems here.", "The charge −1 is stable by only 0.02 eV, which is within this method's error, so it may not be stable at all.", "The remaining notes are on the crystal's structure and ground state.", "The crystal lies 92 meV per atom above another structure of this formula, one from our own calculations in space group P2_1/c too but with its atoms arranged differently.", "At its size, the gap in r²SCAN is typically 20 to 40% too narrow, by our tests, and can be under half the real one."]}, "run_times": {"this_property": ["Our DFT code, r²SCAN DFPT permittivity and Born charges with their ground state (12 atoms, 150 k-points, further k-points of its own for the field's response): 31 s on 16 vCPUs (AMD EPYC).", "Our DFT code, RPA@r²SCAN dielectric matrix at one q-point with its ground state (12 atoms, 4 k-points, 752 empty bands, 150 eV screening cutoff): 13 s on 16 vCPUs (AMD EPYC).", "Our DFT code, DD-RSH-CAM single point, 2 runs (12 atoms, 90 k-points): 78 to 95 s each on 16 vCPUs (AMD EPYC).", "Our DFT code, DD-RSH-CAM's screened stand-in single point with band energies (12 atoms, 90 k-points, bands at 5 k-points): 3.3 min on 16 vCPUs (AMD EPYC).", "Our DFT code, r²SCAN single point (12 atoms, 48 k-points): 8 s on 4 vCPUs (AMD EPYC).", "Our DFT code, HSE06 single point with band energies (12 atoms, 90 k-points, bands at 5 k-points): 2.1 min on 16 vCPUs (AMD EPYC).", "Our DFT code, r²SCAN single point with band energies (12 atoms, 96 k-points, bands at 4 k-points): 9 s on 4 vCPUs (AMD EPYC).", "Our DFT code, r²SCAN DFPT Γ-point phonons, permittivity and Born charges with their ground state (12 atoms, 150 k-points, further k-points of its own for the field's response): 54 s on 16 vCPUs (AMD EPYC).", "pydefect, finite-size charge corrections, 17 runs: 2 to 4 s each on 4 vCPUs, summing to 47 s.", "Its runs, timed or not, include those on the perfect crystal, and the semilocal search for the defect's structures."]}}